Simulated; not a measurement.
{"formula": "Mg2PN3", "space_group": "Cmc2_1", "property": "effective masses", "method": {"name": "r²SCAN without spin–orbit coupling or phonons, as the bare bands' conductivity masses, averaged over each edge's carriers at 300 K", "program": "The DFT code and BoltzTraP2 26.3.1", "known_error": "In our tests against HSE06 with spin–orbit coupling, r²SCAN's mean masses were 8% off for the electrons of 12 semiconductors and 13% off for the holes of nine, which were mostly too light."}, "notes": ["A carrier's mass is the harmonic mean over directions.", "The distance to the next band is the least at one k-point, among the states within 0.1 eV of the edge.", "Coordinates of k are in the reciprocal axes of the conventional cell.", "The remaining notes are on the crystal's structure and ground state.", "The gap in r²SCAN is typically 20 to 30% too narrow, by our tests."], "structure": {"cell": {"a": 9.724, "b": 5.653, "c": 4.707}, "sites": [["Mg", "8b", 0.1633, 0.1662, 0], ["P", "4a", 0, 0.338, 0.4778], ["N", "4a", 0, 0.3901, 0.1233], ["N", "8b", 0.1405, 0.1969, 0.5496]], "relaxed_in": "r²SCAN", "starting_structure": "a calculated one from the Materials Project"}, "values": {"electron_mass_mₑ": 0.41, "electron_masses_by_direction_mₑ": {"along b": 0.38, "along a": 0.4, "along c": 0.44}, "electron_density_of_states_mass_mₑ": 0.4, "effective_density_of_conduction_states_at_300_K_per_cm3": 6.3e+18, "conduction_bottom_at": "Γ", "distance_to_the_next_conduction_band_eV": 0.8, "hole_mass_mₑ": 1.3, "hole_masses_by_direction_mₑ": {"along c": 0.84, "along a": 1.5, "along b": 1.9}, "hole_density_of_states_mass_mₑ": 2.4, "effective_density_of_valence_states_at_300_K_per_cm3": 9.1e+19, "valence_top_at": "near k = (0, 0, 0.48)", "distance_to_the_next_valence_band_eV": 0.0}, "ground_state": {"method": "r²SCAN", "program": "dft", "energy_above_hull_meV_per_atom": 0, "magnetic_order": "none"}, "run_times": {"this_property": ["r²SCAN single point with band energies, 3 runs (12 atoms, 72 k-points): from 3 s (bands at 1 k-point) to 11 s (bands at 124 k-points) on 4 vCPUs (AMD EPYC), summing to 22 s.", "r²SCAN single point with band energies, 4 runs (12 atoms, 72 k-points): from 10 s to 11 s (both of those: bands at 320 k-points) on 16 vCPUs (AMD EPYC), summing to 43 s.", "BoltzTraP2, band interpolation and Boltzmann transport (12 atoms, 3 bands, 709 irreducible k-points): 45 s on 4 vCPUs (AMD EPYC).", "Together these used 16 vCPU-minutes."]}}